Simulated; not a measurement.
{"formula": "MnPtZn2", "space_group": "I4/mmm", "property": "magnetocrystalline anisotropy and orbital moments", "method": {"name": "r²SCAN with spin–orbit coupling, in the projected form, by second variation, summed by tetrahedra", "program": "dft", "known_error": "On 20 ferromagnetic metals in our tests, given their measured structures and orders, it had the measured easy direction for 16 and the anisotropy constant within a factor of two for 10, but another order can reverse its sign. r²SCAN has no unique form for spins that can tilt. On 60 random magnets with small cells, in the DFT code but with smearing, older PAW data and coarser k-meshes, the spin–orbit part in its multicollinear form, which we trust less, differed from the projected form's by a median of 21%, and had the other sign for 6. In the projected form, second variation came within 10% of self-consistent runs for 56 of the 58 of those that had both."}, "notes": ["In the calculated order, spins are opposed in half of the Mn–Mn pairs at 3.86 Å and in half at 4.69 Å. The real crystal's pattern can be another.", "With so heavy an element, second variation can be a third off a self-consistent result.", "The anisotropy is for 0 K, and includes the dipolar energy. We haven't tested the orbital moments against measurements.", "The remaining notes are on the crystal's structure and ground state.", "r²SCAN can give a metal moments that are too large, or that the real one lacks, and can choose the wrong order."], "caution": "The crystal's structure or ground state is in some doubt; see the notes after the results.", "values": {"anisotropy_constant_MJ_per_m3": 4.26, "anisotropy_energy_meV_per_magnetic_atom": 1.5, "easy_axis": "a", "hard_axis": "[0 0.39 1]", "direction_is_clear_of_the_k_point_error": true, "orbital_moments_μB": {"spins along a": {"Mn": 0.016}, "spins along [0 1 −0.10]": {"Mn": 0.02}}}, "structure": {"cell": {"a": 3.856, "c": 7.634}, "sites": [["Mn", "2a", 0, 0, 0], ["Pt", "2b", 0, 0, 0.5], ["Zn", "4d", 0, 0.5, 0.25]], "relaxed_in": "r²SCAN", "starting_structure": "a calculated one from the Open Quantum Materials Database"}, "ground_state": {"method": "r²SCAN", "program": "dft", "energy_above_hull_meV_per_atom": 0, "magnetic_order": "antiferromagnetic"}, "notes_on_the_results": {"notes": ["Spin–orbit coupling is added to the collinear state by second variation. In r²SCAN the spin moments within atomic spheres are Mn ±3.98 μB.", "The easiest direction is a. Spins along [0 1 −0.10] cost 1.51 meV per magnetic atom more, and along [0 0.39 1], the hardest, 2.67. The barrier between the first two is K = 4.26 MJ/m³, to within about 0.11 from the k-points and how they are summed. The order has less symmetry than the crystal, and this is for the domain whose spins are reversed by the shortest step along b and kept by that along a.", "In meV per magnetic atom, the energy along [0 1 −0.10] less that along a is made of +1.40 from spin–orbit coupling in second variation with smearing, +0.02 from removing the smearing and +0.09 from the dipolar fields between the atoms (without a sample's shape). Half the change in each element's spin–orbit energy is Mn +0.03, Pt +1.45, Zn −0.02. That splits what two elements cause together equally between them, and would add up to the first part if second order were exact.", "Orbital moments are means over a site's atoms, projected on orthogonalised (Löwdin) atomic orbitals, in second variation, and positive where parallel to the atom's spin.", "The dipolar part is summed over the spin density of the run without spin–orbit coupling. It leaves out each atom's field on itself, taking an atom to be all the points that lie nearest to it.", "In its projected form, r²SCAN sees the spin density only along the direction that is being tested, so a tilt of the spins away from that direction has no exchange field.", "The finest k-mesh has 10,800 points. The directions' energies are summed on it by tetrahedra, which have no smearing but converge more slowly with the k-mesh. The density, the spin and orbital moments and the elements' shares have a Gaussian smearing of 0.1 eV. The PAW data and the cutoff, of 627 eV, are the defaults of the DFT code.", "The remaining notes are on the crystal's structure and ground state.", "In its magnetic order, a distortion strains the crystal by up to 1.8%, which is averaged out in the structure that is given."]}, "run_times": {"this_property": ["r²SCAN single point (8 atoms, 400 k-points, spin-polarised): 18 s on 8 vCPUs (Intel Xeon).", "NumPy and SciPy, dipolar sum over the spin density: 2 s on 8 vCPUs (Intel Xeon).", "r²SCAN single point with force-theorem magnetic anisotropy, continued from the converged state, 2 runs (8 atoms, 400 k-points, spin-polarised): 3.7 min (3,200-point k-mesh for the non-self-consistent bands) and 10 min (10,800-point k-mesh for the non-self-consistent bands) on 8 vCPUs (Intel Xeon).", "Together these used 1.9 vCPU-hours."]}}